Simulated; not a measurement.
{"formula": "Hf6PtAs2", "space_group": "P-62m", "property": "relaxed structure and formation energy", "method": {"name": "r²SCAN", "program": "dft", "known_error": "On compounds other than oxides and halides in our tests, it missed measured formation enthalpies by 0.06 eV per atom and volumes by 1.6% on average. Its competing phases and elements may have used any of our builds. Put on one zero, their energies agreed within 0.13 meV per atom in nine of ten, but about one magnetic run in fifty ended in another state."}, "notes": ["A learned potential took the relaxation's first steps, and DFT finished it. No distortion of lower symmetry was looked for, except any that an order of spins or orbitals brings, so the crystal may be unstable against one.", "The values with spin–orbit coupling rest on a further run, with no atom moved. All the others leave it out.", "The hull is built from a list of measured and predicted phases of these elements, in the same method. Most of those were relaxed by a learned potential and then loosely by DFT, which in a few left the potential's cell as it was.", "In our tests the cohesive energies of 22 transition metals missed by 0.4 eV per atom on average, and a compound carries its elements' errors in proportion.", "The states at the Fermi level are averaged over about 0.1 eV.", "A label such as Hf1 counts that element's sites, in the structure's order.", "The formation energy is relative to hcp Hf, fcc Pt and black As (not its usual form).", "Our list of phases has no other structure of this formula, so none was compared."], "structure": {"cell": {"a": 7.495, "c": 3.598}, "sites": [["Hf", "3f", 0.4101, 0, 0], ["Hf", "3g", 0.7408, 0, 0.5], ["Pt", "1a", 0, 0, 0], ["As", "2d", "1/3", "2/3", 0.5]], "relaxed_in": "r²SCAN", "before_relaxation": {"source": "a calculated one from the Alexandria database", "space_group": "P-62m", "cell": {"a": 7.539, "c": 3.594}, "sites": [["Hf", "3f", 0.4096, 0, 0], ["Hf", "3g", 0.7399, 0, 0.5], ["Pt", "1a", 0, 0, 0], ["As", "2d", "1/3", "2/3", 0.5]]}}, "values": {"formation_energy_eV_per_atom": -0.852, "energy_above_hull_meV_per_atom": 40, "cohesive_energy_eV_per_atom": 6.36, "band_gap_eV": 0.0, "states_at_fermi_level_per_eV_per_atom": 0.53, "unenhanced_sommerfeld_coefficient_mJ_per_K2_per_mol_of_atoms": 1.25, "density_g_per_cm3": 13.43, "volume_Å3_per_atom": 19.45, "magnetic_order": "none", "formation_energy_with_spin_orbit_eV_per_atom": -0.858, "band_gap_with_spin_orbit_eV": 0.0, "states_at_fermi_level_with_spin_orbit_per_eV_per_atom": 0.53, "dimensions_of_bonding": 3, "is_polar": false, "nearest_neighbours_Å": {"Hf–Pt": 2.65, "Hf–As": 2.82}, "neighbours": {"Hf1": "4 As at 2.89 Å, 8 Hf (2 at 3.06, 4 at 3.24 and 2 at 3.60 Å) and 1 Pt at 3.07 Å", "Hf2": "2 Pt at 2.65 Å, 2 As at 2.82 Å and 10 Hf at 3.06 to 3.60 Å", "Pt": "9 Hf (6 at 2.65 and 3 at 3.07 Å)", "As": "9 Hf (3 at 2.82 and 6 at 2.89 Å)"}, "shortest_distances_of_other_pairs_Å": {"Pt–Pt": 3.6}, "lowest_mixture_of_other_formulas": [{"formula": "Hf3As", "space_group": "C2/c", "share_of_atoms": 0.444, "formation_energy_eV_per_atom": -0.719, "structure_is_from": "the Materials Project"}, {"formula": "Hf2As", "space_group": "Pnnm", "share_of_atoms": 0.333, "formation_energy_eV_per_atom": -0.904, "structure_is_from": "the Materials Project"}, {"formula": "HfPt", "space_group": "Cmcm", "share_of_atoms": 0.222, "formation_energy_eV_per_atom": -1.221, "structure_is_from": "the Materials Project"}], "energy_above_that_mixture_meV_per_atom": 40}, "notes_on_the_results": {"notes": ["Through its 4 As, Hf1 shares edges with 8 Hf, and corners with 16 Hf (Hf–As–Hf 69 to 141°). Through its 2 As, Hf2 shares edges with 2 Hf, and corners with 12 Hf (Hf–As–Hf 69 to 141°). That count leaves out Pt.", "No lower state came from starting with parallel spins."]}, "run_times": {"relaxation_and_ground_state": ["The learned potential PET-MAD, first guess at the structure, which DFT may not use (9 atoms): 13 s on 4 vCPUs (AMD EPYC).", "r²SCAN single point, 5 runs (9 atoms): from 14 s (250 k-points, light settings) to 71 s (686 k-points) on 4 vCPUs, summing to 2.6 min.", "r²SCAN relaxation (9 atoms, 250 k-points, 6 steps): 33 s on 4 vCPUs (AMD EPYC).", "r²SCAN single point with band energies (9 atoms, 297 k-points, bands at 132 k-points): 18 s on 16 vCPUs (AMD EPYC).", "r²SCAN single point with density of states (9 atoms, 128 k-points, 1,024-point k-mesh for the density of states): 35 s on 4 vCPUs (Intel Xeon).", "r²SCAN+SOC single point with density of states (9 atoms, 128 k-points, 1,024-point k-mesh for the density of states): 33 s on 16 vCPUs (AMD EPYC).", "Together these used 30 vCPU-minutes."]}}